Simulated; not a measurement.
{"formula": "La8Sc2In", "space_group": "C2/m", "property": "electric field gradients and quadrupole couplings", "method": {"name": "r²SCAN", "program": "dft", "known_error": "These runs use the DFT code's usual PAW data, as the ground state did."}, "notes": ["The gradients are for atoms at rest. Vzz is the tensor's principal value of largest size. A coupling is the size of eQVzz/h, for the isotope's tabulated quadrupole moment Q (Stone, IAEA, INDC(NDS)-0833, 2021). A site's number counts its element's sites in the structure's order.", "Spin–orbit coupling is left out, which can move the gradients at and beside In. In our tests it moved some heavy elements' by next to nothing, and Bi's in Bi₂Se₃ by over half.", "The gradients are those of the magnetic state, whose order, uneven filling of the orbitals or slight distortion can give a site a gradient or an asymmetry that the structure's symmetry forbids. Where it makes a site's atoms differ, the largest is given. An NQR line leaves out the hyperfine field of that order, which would split it."], "caution": "Some of these results are doubtful; see the notes after them.", "structure": {"cell": {"a": 18.505, "b": 5.058, "c": 8.182, "beta": 105.82}, "sites": [["La", "4i", 0.0949, 0, 0.4469], ["La", "4i", 0.1783, 0, 0.9088], ["La", "4i", 0.3607, 0, 0.8129], ["La", "4i", 0.4517, 0, 0.2674], ["Sc", "4i", 0.2719, 0, 0.3719], ["In", "2a", 0, 0, 0]], "relaxed_in": "r²SCAN", "starting_structure": "a calculated one from the Alexandria database"}, "values": {"sites": {"La1": {"Vzz_1e21_V_per_m2": -7.02, "asymmetry": 0.3, "isotope": "139La", "quadrupole_coupling_size_MHz": 35.0, "highest_NQR_line_MHz": 7.43}, "La2": {"Vzz_1e21_V_per_m2": -6.66, "asymmetry": 0.3, "isotope": "139La", "quadrupole_coupling_size_MHz": 33.2, "highest_NQR_line_MHz": 7.04}, "La3": {"Vzz_1e21_V_per_m2": 11.4, "asymmetry": 0.44, "isotope": "139La", "quadrupole_coupling_size_MHz": 56.8, "highest_NQR_line_MHz": 11.9}, "La4": {"Vzz_1e21_V_per_m2": 8.02, "asymmetry": 0.95, "isotope": "139La", "quadrupole_coupling_size_MHz": 40.0, "highest_NQR_line_MHz": 7.73}, "Sc": {"Vzz_1e21_V_per_m2": 0.93, "asymmetry": 0.69, "isotope": "45Sc", "quadrupole_coupling_size_MHz": 4.93, "highest_NQR_line_MHz": 1.0}, "In": {"Vzz_1e21_V_per_m2": 1.1, "asymmetry": 0.49, "Vzz_axis": "at 68° to its shortest bond (to La)", "isotope": "115In", "quadrupole_coupling_size_MHz": 20.6, "highest_NQR_line_MHz": 3.37}}}, "ground_state": {"method": "r²SCAN", "program": "dft", "energy_above_hull_meV_per_atom": null, "magnetic_order": "antiferromagnetic"}, "notes_on_the_results": {"notes": ["At La1, La2, La3, La4 and Sc, a coarser mesh of k-points may change the gradient by up to a quarter, or by 0.04 × 10²¹ V/m² where it is small.", "Where the asymmetry is near 1, Vzz's sign and axis say little.", "The remaining notes are on the crystal's structure and ground state.", "DFT often gives a metal weak moments that the real one lacks, so this one's may not be real.", "In its magnetic order, a distortion shifts atoms by up to 0.01 Å, which is averaged out in the structure that is given.", "We don't give the energy above the hull, which is in doubt."]}, "run_times": {"this_property": ["r²SCAN single point with electric field gradients (22 atoms, 288 k-points, spin-polarised): 29 min on 16 vCPUs (Intel Xeon).", "r²SCAN single point with electric field gradients on a coarser k-mesh as a check (22 atoms, 144 k-points, spin-polarised): 11 min on 16 vCPUs (Intel Xeon).", "Together these used 11 vCPU-hours."]}}